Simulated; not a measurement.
{"formula": "MgTiN2", "space_group": "R-3m", "property": "surface energy and band edges", "of": {"face": "(1 0 -1 10)", "termination": "N, with MgTi at 0.56 Å beneath it as cut"}, "method": {"name": "r²SCAN on a slab, with HSE06 for the band edges that are marked so", "program": "dft", "known_error": "In our tests on ten faces, ionisation energies were on average 0.4 eV off in HSE06 and 0.8 in r²SCAN, and up to 1.1 and 1.7 too low (MgO), and seven faces' affinities 0.3 and 0.4 eV off on average, and up to 0.9 and 1.2; the surface energy is untested."}, "notes": ["The cut parts a slightly buckled plane of atoms, and a face that ends in the whole plane can have very different values.", "The cut breaks 26.5 Mg–N (2.20 Å) and 6.6 Ti–N (2.08 Å) bonds per nm², for the two new faces together.", "The slab is bare and stoichiometric. A learned potential (PET-OMat) chose its cut and starting positions, from which r²SCAN relaxed it, with its middle held. A reconstruction may have been missed."], "caution": "The crystal's structure or ground state is in some doubt; see the notes after the results.", "values": {"surface_energy_J_per_m2": 2.35, "ionisation_energy_eV": 4.34, "electron_affinity_eV": 3.7, "ionisation_energy_hse06_eV": 4.67, "electron_affinity_hse06_eV": 3.39, "gap_at_face_eV": 0.64, "tensile_surface_stress_averaged_over_directions_N_per_m": -0.7, "outer_atoms_move_out_from_slab_middle_A": {"N": -0.1}}, "structure": {"cell": {"a": 3.01, "c": 14.938}, "sites": [["Mg", "3a", 0, 0, 0], ["Ti", "3b", 0, 0, 0.5], ["N", "6c", 0, 0, 0.2431]], "relaxed_in": "r²SCAN", "starting_structure": "a calculated one from the Materials Project", "slab": {"atoms": 48, "thickness_A": 15.6, "surface_cell": {"a": 3.01, "b": 10.02, "gamma": 90.0}}}, "ground_state": {"method": "r²SCAN", "program": "dft", "energy_above_hull_meV_per_atom": 0, "magnetic_order": "none"}, "notes_on_the_results": {"notes": ["The remaining notes are on the crystal's structure and ground state.", "Learned potentials relaxed some other structures of this formula and put them higher, and DFT didn't calculate them, so one may still be lower.", "At its size, the gap in r²SCAN is typically 20 to 40% too narrow, by our tests, and can be under half the real one."]}, "run_times": {"this_property": ["The learned potential PET-OMat, first guess at the structure, which DFT may not use (4 atoms): 7 s on 4 vCPUs (AMD EPYC).", "The learned potential PET-OMat, screening and relaxations of candidate slabs, 3 runs (at most 128 atoms): from 43 s (1 face) to 1.9 min (12 faces) on 16 vCPUs (AMD EPYC), summing to 3.4 min.", "r²SCAN relaxation in a fixed cell, 6 runs (cell with vacuum): from 13 s (28 atoms, 32 k-points, 4 steps) to 29 s (48 atoms, 20 k-points, 7 steps) on 16 vCPUs (AMD EPYC), summing to 2.2 min.", "r²SCAN single point, 7 runs (cell with vacuum): from 8 s (32 atoms, 12 k-points) to 25 s (48 atoms, 30 k-points) on 16 vCPUs (AMD EPYC), summing to 1.8 min.", "r²SCAN single point, 5 runs: from 10 s (4 atoms, 800 k-points) to 25 s (32 atoms, 12 k-points, cell with vacuum) on 4 vCPUs (AMD EPYC), summing to 75 s.", "r²SCAN single point with band energies, 3 runs (cell with vacuum): from 26 s (40 atoms, 50 k-points, bands at 28 k-points) to 34 s (48 atoms, 30 k-points, bands at 23 k-points) on 16 vCPUs (AMD EPYC), summing to 93 s.", "r²SCAN single point with band energies, 2 runs (4 atoms, bands at 1 k-point): 5 s (392 k-points) and 5 s (500 k-points) on 4 vCPUs (AMD EPYC).", "HSE06 single point (4 atoms, 392 k-points): 4 s on 16 vCPUs (AMD EPYC).", "HSE06 single point, 3 runs (cell with vacuum): from 2.1 min (28 atoms, 18 k-points) to 4.8 min (32 atoms, 12 k-points) on 16 vCPUs (AMD EPYC), summing to 11 min.", "Together these used 5.5 vCPU-hours.", "These runs were for 3 cuts of its faces together."]}}